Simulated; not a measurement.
{"series": "Exchange of OEt in Zr(OEt)4 with a co-reactant, in the gas", "what_changes": "the co-reactant", "about": "These values are gathered from the members' own records, and the series may have further members that aren't given here. A pair of members is compared in the methods that have both. The methods disagree on it if two put it in opposite orders, each by more than any stated margin, and it's otherwise too close to tell if one is within that margin. Signs are counted likewise. A percentage is null where the mean size is within the margin. Agreement between methods doesn't show that they're right.", "quantities": [{"quantity": "the reaction's enthalpy at 298 K, in kJ/mol", "methods_and_checks": ["Single points, in Gaussian bases, on PBE0-D3(BJ) structures, with shared vibrational and spin–orbit terms. CCSD(T) is in a triple-zeta basis, with MP2's correction to quadruple zeta. A member may never have been made. The check that follows covers only the members that are marked as within it. On 30 measured exchange enthalpies (nearly all the mean, per ligand, of replacing all of a centre's halides, methyls or hydrides with HF or water), ωB97M-V is off by a mean of 5 kJ/mol (11%), and passes the marks that were set beforehand."], "members": [{"member": "HF, which leaves F on the centre and gives H–OEt", "ωB97M-V": -48.5, "PBE0-D3(BJ)": -46.2, "r²SCAN-D4": -50.9, "ωB97M(2)": -45.8, "CCSD(T)": -39.4}, {"member": "NH3, which leaves NH2 on the centre and gives H–OEt", "ωB97M-V": 78.4, "PBE0-D3(BJ)": 77.7, "r²SCAN-D4": 79.8, "ωB97M(2)": 81.1, "CCSD(T)": 81.3}, {"member": "H2O, which leaves OH on the centre and gives H–OEt", "ωB97M-V": 9.8, "PBE0-D3(BJ)": 12.7, "r²SCAN-D4": 11.5, "ωB97M(2)": 12.5, "CCSD(T)": 15.2}, {"member": "H2S, which leaves SH on the centre and gives H–OEt", "ωB97M-V": 37.8, "PBE0-D3(BJ)": 30.5, "r²SCAN-D4": 33.6, "ωB97M(2)": 36.3, "CCSD(T)": 38.1}], "agreement": {"margin": 4.0, "all methods": {"on_each_member's_sign": {"agree": 4, "disagree": 0}, "on_each_pair's_order": {"agree": 6, "disagree": 0}}, "PBE0-D3(BJ) against ωB97M-V": {"on_each_member's_sign": {"agree": 4, "disagree": 0}, "on_each_pair's_order": {"agree": 6, "disagree": 0}, "mean_difference": -0.7, "mean_absolute_difference_as_percent_of_the_mean_size": 7.6, "mean_absolute_difference_in_changes_between_members_as_percent_of_their_mean_size": 8.2}, "r²SCAN-D4 against ωB97M-V": {"on_each_member's_sign": {"agree": 4, "disagree": 0}, "on_each_pair's_order": {"agree": 6, "disagree": 0}, "mean_difference": -0.875, "mean_absolute_difference_as_percent_of_the_mean_size": 5.6, "mean_absolute_difference_in_changes_between_members_as_percent_of_their_mean_size": 5.3}, "ωB97M(2) against ωB97M-V": {"on_each_member's_sign": {"agree": 4, "disagree": 0}, "on_each_pair's_order": {"agree": 6, "disagree": 0}, "mean_difference": 1.65, "mean_absolute_difference_as_percent_of_the_mean_size": 5.5, "mean_absolute_difference_in_changes_between_members_as_percent_of_their_mean_size": 3.1}, "CCSD(T) against ωB97M-V": {"on_each_member's_sign": {"agree": 4, "disagree": 0}, "on_each_pair's_order": {"agree": 6, "disagree": 0}, "mean_difference": 4.42, "mean_absolute_difference_as_percent_of_the_mean_size": 10.1, "mean_absolute_difference_in_changes_between_members_as_percent_of_their_mean_size": 7.1}}}, {"quantity": "the saddle point's enthalpy over the separate reactants at 298 K, in kJ/mol", "methods_and_checks": ["Single points, in Gaussian bases, on PBE0-D3(BJ) structures, with shared vibrational and spin–orbit terms. CCSD(T) is in a triple-zeta basis, with MP2's correction to quadruple zeta. A member may never have been made. The check that follows covers only the members that are marked as within it. A check on 9 measured activation energies (of β-hydride elimination from alkyls of B, Al and Ga, and of the decay of SiH4, Si2H6 and GeH4) missed its marks, as only 5 gave a saddle in PBE0. With ωB97M-V added for such saddles, 9 of the same cases give one, and ωB97M-V is off by a mean of 10 kJ/mol (6.3%), and most on Si2H6, whose saddle lies under its products. Its changes between like molecules are 83% off, and too few are clear for a verdict. Any complex of the two reactants isn't calculated here. Where a Lewis acid meets a base such as NH3 or H2O, the barrier from their complex can be higher by 100 kJ/mol or more."], "members": [{"member": "HF, which leaves F on the centre and gives H–OEt", "note": "The saddle lies below the separate reactants, which first bind to each other.", "ωB97M-V": -43.6, "PBE0-D3(BJ)": -43.6, "r²SCAN-D4": -53.4, "ωB97M(2)": -40.1, "CCSD(T)": -39.5}, {"member": "NH3, which leaves NH2 on the centre and gives H–OEt", "note": "In enthalpy the saddle lies below the separate products, so parting those takes more than this barrier.", "ωB97M-V": 35.7, "PBE0-D3(BJ)": 30.5, "r²SCAN-D4": 26.7, "ωB97M(2)": 38.8, "CCSD(T)": 36.2}, {"member": "H2O, which leaves OH on the centre and gives H–OEt", "note": "The saddle lies below the separate reactants, which first bind to each other. In enthalpy the saddle lies below the separate products, so parting those takes more than this barrier.", "ωB97M-V": -11.7, "PBE0-D3(BJ)": -13.4, "r²SCAN-D4": -21.6, "ωB97M(2)": -8.7, "CCSD(T)": -10.0}, {"member": "H2S, which leaves SH on the centre and gives H–OEt", "note": "In enthalpy the saddle lies below the separate products, so parting those takes more than this barrier.", "ωB97M-V": 11.0, "PBE0-D3(BJ)": -1.2, "r²SCAN-D4": -4.9, "ωB97M(2)": 10.5, "CCSD(T)": 10.3}], "agreement": {"margin": 4.0, "all methods": {"on_each_member's_sign": {"agree": 3, "disagree": 1}, "on_each_pair's_order": {"agree": 6, "disagree": 0}}, "PBE0-D3(BJ) against ωB97M-V": {"on_each_member's_sign": {"agree": 3, "disagree": 0, "too_close_to_tell": 1}, "on_each_pair's_order": {"agree": 6, "disagree": 0}, "mean_difference": -4.78, "mean_absolute_difference_as_percent_of_the_mean_size": 18.7, "mean_absolute_difference_in_changes_between_members_as_percent_of_their_mean_size": 15.4}, "r²SCAN-D4 against ωB97M-V": {"on_each_member's_sign": {"agree": 3, "disagree": 1}, "on_each_pair's_order": {"agree": 6, "disagree": 0}, "mean_difference": -11.2, "mean_absolute_difference_as_percent_of_the_mean_size": 43.7, "mean_absolute_difference_in_changes_between_members_as_percent_of_their_mean_size": 8.0}, "ωB97M(2) against ωB97M-V": {"on_each_member's_sign": {"agree": 4, "disagree": 0}, "on_each_pair's_order": {"agree": 6, "disagree": 0}, "mean_difference": 2.27, "mean_absolute_difference_as_percent_of_the_mean_size": 9.9, "mean_absolute_difference_in_changes_between_members_as_percent_of_their_mean_size": 4.6}, "CCSD(T) against ωB97M-V": {"on_each_member's_sign": {"agree": 4, "disagree": 0}, "on_each_pair's_order": {"agree": 6, "disagree": 0}, "mean_difference": 1.4, "mean_absolute_difference_as_percent_of_the_mean_size": 6.9, "mean_absolute_difference_in_changes_between_members_as_percent_of_their_mean_size": 6.0}}}]}